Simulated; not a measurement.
{"property": "XPS core-level shifts at a defect", "host": "monoclinic HfO₂", "formula": "HfO2", "space_group": "P2_1/c", "defect": "S on a site of O next to Y on a site of Hf", "symbol": "S_O–Y_Hf(-1)", "charge": -1, "series": ["Core-level shifts of S in monoclinic HfO₂", "Core-level shifts of Y in monoclinic HfO₂", "Core-level shifts of the host's atoms around a guest on a site of O next to Y on a site of Hf in monoclinic HfO₂"], "method": "Every value is calculated by DFT, and not measured, in the plane-wave PAW program VASP 6.6.1. The cell has 144 sites, on a lattice from r²SCAN in our DFT code, with one mean-value k-point, a cutoff of 410 eV and the PAW files Hf_sv_GW, O, S_GW and Y_sv. The start is the lowest state of this charge in an earlier search of many sites, shapes and spins, in r²SCAN and HSE06. Its relaxation is in the meta-GGA r²SCAN, as a closed shell. That state's bonds, charges and core levels are used to choose at most three atoms, within 5.5 Å of the defect. On that structure, r²SCAN, the screened hybrid HSE06 and the GGA PBEsol give each one's binding energy as the difference of two total energies (ΔSCF), without and with a whole core hole. Its electron leaves the cell, the valence electrons relax, and the atoms and the other core electrons are held. The hole has no spin, and there is no spin–orbit coupling. Such an energy holds a constant of the PAW file, so only its shift is given, from a reference in the same supercell. Our own code aligns each cell with the perfect one by its far atoms' core levels, and takes out the potential of a charged defect's images, as Kumagai and Oba's point charges (Phys. Rev. B 89, 195205) in the crystal's calculated static permittivity. Bader charges are from critic2, with the smooth valence density summed in the whole density's basins, so they can differ from all-electron ones. The warm-ups start from neutral atoms' density, which in a charged cell draws a harmless warning from VASP's mixer (BRMIX).", "definitions": "A positive shift is to a higher binding energy. It's that between two peaks of one sample, with one Fermi level, in the limit of few defects. A defect that moves the Fermi level also moves all the peaks together, which isn't counted. A charged defect's own potential is counted, with no screening by free carriers or by a nearby defect of the other sign. The initial-state part is from the Kohn–Sham core level in the ground state, and the screening part is the rest, which is negative where the electrons screen the hole better than at the reference. The final state is the one that an SCF with a closed shell reached, and there are no satellites, widths or intensities. Few atoms lie beside a dilute defect, so a shift doesn't show that its peak could be seen. A small v is a vacancy.", "lab_check": "This method missed its lab check, whose mark was a mean miss of 25%. On 36 shifts of a host's atom with one or two known bonds changed, r²SCAN's mean miss was 0.63 eV, or 56% of the measured shifts' mean size (59% in HSE06 and 52% in PBEsol). Of the 34 that were measured at 0.3 eV or more, it gave 33 the right sign and 1 almost no shift, but it gave the smaller shift of Si–H in silicon the wrong sign. All are lines of O, C, Si, Ge or As, so no metal's line was checked, and none was measured at a lone defect in a bulk crystal. They are of the same bond at a surface, at an interface or in a film, where its strain, screening and charge differ. Our shift was too large in 13 of the 14 where our defect was charged (mostly O–H), and too small in 15 of the 22 where it was neutral. On 6 shifts between two forms of a guest, mostly in heavily doped or implanted samples, r²SCAN's mean miss was 2.55 eV (89%), with every sign right. Most of that miss is from two shifts in SiO₂ between forms of opposite charge, which it made about 2.5 times too large.", "known_error": "In our tests in r²SCAN, a cell about twice as large moved 35 shifts at 16 charged defects by a mean 0.02 eV (1.5% of their mean size) and at most 0.08, and 12 shifts at 6 neutral ones by a mean 0.04 eV (6%) and at most 0.15, at a deep defect in silicon. A cutoff of 600 eV with harder PAW files for the light elements moved 20 shifts by a mean 0.01 eV (0.7%). Like atoms' core levels in the perfect cells differ by up to 0.04 eV, and mostly by under 0.01, so a shift of under 0.1 eV means little. Searching 61 defects again, with three times the random moves, found a lower state at 7 of their 183 stable charges (4%).", "notes": ["A list of an atom's neighbours stops at twelve or fourteen, and may skip mere contacts, so more atoms can lie within its range of lengths.", "In our tests on a few gas molecules, the frozen core of this PAW file for S made S 2p shifts about 6% larger than all-electron ΔSCF's in PySCF.", "In our tests on a few gas molecules, this PAW file for Hf, with its frozen core, made Hf 4f shifts from the HfO₂ molecule's line about 0.3 eV (19%) larger than all-electron ΔSCF's in PySCF."], "lines": [{"line": "S 2p", "atom": "S1", "which": "the defect's own S", "neighbours_in_r²SCAN": "4 Hf at 2.38 to 3.17 Å, 8 O at 2.66 to 2.99 Å and 1 Y at 2.67 Å", "Bader_charge_in_r²SCAN_e": -1.16, "against": "the line of S_O(0) in the same crystal", "shift_eV": {"r²SCAN": -0.33, "HSE06": -0.34, "PBEsol": -0.31}, "agreement_between_methods": "The three methods agree on the sign. They span 0.03 eV, or 9% of their mean size.", "parts_in_r²SCAN_eV": {"initial_state": -0.33, "screening": 0.0}, "alignment_and_images_included_in_r²SCAN_eV": -0.22, "reference_sites_in_r²SCAN": [{"neighbours": "5 Hf at 2.37 to 3.18 Å and 8 O at 2.68 to 3.00 Å", "Bader_charge_e": -1.11}]}, {"line": "Y 3d", "atom": "Y2", "which": "the defect's own Y", "neighbours_in_r²SCAN": "6 O at 2.16 to 2.36 Å and 1 S at 2.67 Å", "Bader_charge_in_r²SCAN_e": 2.19, "against": "the line of Y_Hf(-1) in the same crystal", "shift_eV": {"r²SCAN": 0.08, "HSE06": 0.09, "PBEsol": 0.06}, "agreement_between_methods": "The three methods agree that it's within 0.1 eV of zero. They span 0.03 eV.", "parts_in_r²SCAN_eV": {"initial_state": 0.24, "screening": -0.16}, "alignment_and_images_included_in_r²SCAN_eV": 0.08, "reference_sites_in_r²SCAN": [{"neighbours": "7 O at 2.16 to 2.35 Å", "Bader_charge_e": 2.23}]}, {"line": "Hf 4f", "atom": "Hf9", "which": "the Hf whose bonds the defect changes most, or one of several such, which is on or near a site of its own, 2.4 Å from the nearest part of the defect", "neighbours_in_r²SCAN": "6 O at 2.05 to 2.28 Å and 1 S at 2.38 Å", "Bader_charge_in_r²SCAN_e": 2.54, "against": "the line of Hf in the perfect crystal", "shift_eV": {"r²SCAN": -0.48, "HSE06": -0.48, "PBEsol": -0.46}, "agreement_between_methods": "The three methods agree on the sign. They span 0.02 eV, or 4% of their mean size.", "parts_in_r²SCAN_eV": {"initial_state": -0.3, "screening": -0.18}, "alignment_and_images_included_in_r²SCAN_eV": -0.14, "reference_sites_in_r²SCAN": [{"neighbours": "7 O at 2.04 to 2.25 Å", "Bader_charge_e": 2.65}]}], "structure_in_r²SCAN": {"shape": "One S lies 0.84 Å from a 3-fold site of O, with 3 Hf at 2.38 to 2.90 Å, 8 O at 2.66 to 2.99 Å and 1 Y at 2.67 Å. One Y lies on a 7-fold site of Hf, with 6 O at 2.16 to 2.36 Å and 1 S at 2.67 Å. Those two atoms are 2.67 Å apart. The site of O that holds S is of kind 2 of 2, which has 3 Hf at 2.04 to 2.14 Å in the perfect crystal.", "largest_force_eV_per_Å": 0.03, "triplet_above_the_closed_shell_at_this_structure_and_k_point_eV": 4.02, "nearest_and_most_shifted_atoms": {"columns": "atom, x, y and z (Å from the defect's middle), Bader charge (e), and initial-state shift (eV; Hf 4f, O 1s, S 2p and Y 3d) from its own site in the perfect crystal, or for one of the defect's own atoms from its reference", "rows": ["S1 0.235 -0.156 1.305 -1.16 -0.33", "Y2 -0.234 0.156 -1.305 +2.19 +0.24", "O3 0.952 -1.524 -1.976 -1.32 -0.52", "O4 1.679 1.158 -0.957 -1.31 -0.47", "O5 -0.944 1.645 -2.778 -1.36 -0.38", "O6 -1.421 1.768 -0.088 -1.35 -0.42", "O7 -1.425 -0.989 -2.971 -1.36 -0.43", "O8 -1.889 -1.149 -0.238 -1.36 -0.46", "Hf9 -0.845 -2.274 1.416 +2.54 -0.30", "Hf10 2.463 0.631 0.914 +2.54 -0.29", "O11 1.259 2.286 1.518 -1.29 -0.37", "O12 -0.130 -1.732 3.511 -1.30 -0.40", "Hf13 -1.065 0.045 3.888 +2.63 -0.12", "O14 -2.346 -1.006 2.365 -1.35 -0.30", "O15 -1.773 1.569 2.536 -1.35 -0.30", "O16 2.933 -0.934 2.325 -1.35 -0.18"]}, "references": {"S_O(0)": "One S lies 0.70 Å from a 3-fold site of O, with 4 Hf at 2.37 to 3.05 Å and 8 O at 2.68 to 3.00 Å. The site of O that holds S is of kind 2 of 2, which has 3 Hf at 2.04 to 2.14 Å in the perfect crystal.", "Y_Hf(-1)": "One Y lies on a 7-fold site of Hf, with 7 O at 2.16 to 2.35 Å."}, "primitive_cell_Å": ["5.1136 0.0000 -0.0068", "0.0000 5.1816 0.0000", "-0.8647 0.0000 5.2237"], "supercell_matrix": [[-1, 2, -1], [1, 2, 1], [2, -1, -1]], "nearest_image_Å": 12.4}, "run_times": ["r²SCAN relaxation in VASP, with core levels and a triplet's single point, 3 runs (144 atoms): 564 to 1,179 s each on 16 vCPUs (AMD EPYC).", "r²SCAN relaxation of the perfect cell in VASP, with core levels and Bader charges (144 atoms): 341 s on 16 vCPUs (AMD EPYC).", "r²SCAN single point in VASP, and its Bader charges in critic2, 4 runs (144 atoms): 262 to 350 s each on 16 vCPUs (AMD EPYC, Intel Xeon).", "r²SCAN single points without a core hole and with each, in VASP, from a semilocal warm-up, 5 runs (144 atoms): 305 to 1,199 s each on 16 vCPUs (AMD EPYC, Intel Xeon).", "HSE06 single point without a core hole, in VASP, from a semilocal warm-up, 4 runs (144 atoms): 1,096 to 1,994 s each on 16 vCPUs (AMD EPYC, Intel Xeon).", "HSE06 single point with a core hole, in VASP, from a semilocal warm-up, 8 runs (144 atoms): 1,252 to 2,187 s each on 16 vCPUs (AMD EPYC, Intel Xeon).", "PBEsol single points without a core hole and with each, in VASP, from a semilocal warm-up, 5 runs (144 atoms): 185 to 779 s each on 16 vCPUs (AMD EPYC).", "PBEsol single point without a core hole, in VASP, from a semilocal warm-up (144 atoms): 222 s on 16 vCPUs (AMD EPYC)."]}